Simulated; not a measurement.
{"formula": "CsCuTe", "space_group": "C2/m", "property": "band gap", "method": {"name": "HSE06, without phonons or spin–orbit coupling, but for the values that name the coupling", "program": "dft", "known_error": "In our tests on 80 compounds of Cu or Ag, HSE06 missed the measured gap by 0.35 eV on average, and was usually too narrow."}, "notes": ["The change that spin–orbit coupling makes to the gap is from HSE06 made self-consistent with it.", "Coordinates of k are in the reciprocal axes of the conventional cell."], "caution": "The crystal's structure or ground state is in some doubt; see the notes after the results.", "values": {"band_gap_eV": 1.64, "gap_type": "indirect", "valence_top_at": "zone-boundary point k = (1, 0, 0)", "conduction_bottom_at": "Γ", "least_direct_gap_eV": 1.68, "least_direct_gap_at": "Γ", "band_gap_with_spin_orbit_eV": 1.62, "gap_type_with_spin_orbit": "direct, or nearly so", "least_direct_gap_with_spin_orbit_eV": 1.62}, "structure": {"cell": {"a": 14.39, "b": 4.357, "c": 6.713, "beta": 103.01}, "sites": [["Cs", "4i", 0.0966, 0, 0.2985], ["Cu", "4i", 0.2173, 0, 0.9199], ["Te", "4i", 0.3693, 0, 0.2176]], "relaxed_in": "r²SCAN+rVV10", "starting_structure": "a calculated one from the Open Quantum Materials Database"}, "ground_state": {"method": "r²SCAN+rVV10", "program": "dft", "energy_above_hull_meV_per_atom": 0, "band_gap_eV": 1.11, "band_gap_with_spin_orbit_eV": 1.1, "magnetic_order": "none"}, "notes_on_the_results": {"notes": ["The remaining notes are on the crystal's structure and ground state.", "Only estimates put some other structures of this formula higher, so one may still be lower. They rest partly on a stored DFT result in the DFT code's r²SCAN, shifted by a fit to the scale of the DFT code's r²SCAN+rVV10, and partly on structures that a learned potential relaxed, and DFT didn't."]}, "run_times": {"this_property": ["HSE06 single point with band energies (6 atoms, 80 k-points, bands at 5 k-points): 20 s on 16 vCPUs (AMD EPYC).", "HSE06 single point (6 atoms, 16 k-points): 9 s on 16 vCPUs (AMD EPYC).", "HSE06+SOC single point (6 atoms, 16 k-points): 27 s on 16 vCPUs (AMD EPYC).", "Together these used 15 vCPU-minutes."]}}